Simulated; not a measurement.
{"formula": "PdAg2S", "space_group": "Cmcm", "property": "Raman spectrum", "method": {"name": "harmonic modes at Γ, from force constants by perturbation theory in r²SCAN", "program": "The DFT code, with our own scripts for the modes and their symmetries", "known_error": "In our tests on 8 metals, half of 23 measured Raman lines were met within 2.1%, but three were 13 to 15% off."}, "notes": ["Only a few kinds of bond are examined in naming a mode's motion, so it may also stretch others.", "The lines' areas aren't calculated.", "The k-points can move a metal's low modes far: in our tests a denser mesh raised one by half in one metal, and made a large imaginary one real in another.", "Wavevectors q are in the reciprocal axes of the conventional cell.", "The remaining notes are on the crystal's structure and ground state.", "r²SCAN puts Cu's and Ag's filled d levels too high, so such a compound's gap is typically 0.6 to 1.1 eV too narrow, and can close."], "caution": "Some of these results are doubtful; see the notes after them.", "values": {"lines_allowed_by_symmetry": 9, "strongest_line_cm-1": null, "strongest_line_percent_of_area": null, "strongest_line_efficiency_1e-9_per_cm_per_sr": null, "total_efficiency_1e-9_per_cm_per_sr": null, "lines": [{"frequency_cm-1": 38, "symmetry": "B1g", "kinetic_energy_and_motion": "Ag 82%, S 18%"}, {"frequency_cm-1": 57, "symmetry": "B2g", "kinetic_energy_and_motion": "Ag 100%"}, {"frequency_cm-1": 66, "symmetry": "B3g", "kinetic_energy_and_motion": "Ag 100%"}, {"frequency_cm-1": 70, "symmetry": "Ag", "kinetic_energy_and_motion": "Ag 100%"}, {"frequency_cm-1": 95, "symmetry": "B1g", "kinetic_energy_and_motion": "Ag 100%"}, {"frequency_cm-1": 108, "symmetry": "Ag", "kinetic_energy_and_motion": "Ag 99%"}, {"frequency_cm-1": 227, "symmetry": "B1g", "kinetic_energy_and_motion": "S 82%, Ag 18%"}, {"frequency_cm-1": 276, "symmetry": "B3g", "kinetic_energy_and_motion": "S 100%; stretches Pd–S"}, {"frequency_cm-1": 338, "symmetry": "Ag", "kinetic_energy_and_motion": "S 98%; stretches Pd–S"}], "optical_modes_by_where_symmetry_allows_them": {"Raman": "3Ag + 3B1g + B2g + 2B3g", "infrared": "3B1u + 4B2u + 3B3u", "neither Raman nor infrared": "2Au"}}, "structure": {"cell": {"a": 8.034, "b": 5.817, "c": 5.949}, "sites": [["Pd", "4a", 0, 0, 0], ["Ag", "8g", 0.1917, 0.3285, 0.25], ["S", "4c", 0, 0.6951, 0.25]], "relaxed_in": "r²SCAN", "starting_structure": "a calculated one from the Open Quantum Materials Database"}, "ground_state": {"method": "r²SCAN", "program": "dft", "energy_above_hull_meV_per_atom": 38, "magnetic_order": "none"}, "notes_on_the_results": {"notes": ["In r²SCAN the crystal has no gap, so any laser would be in resonance.", "Its harmonic spectrum, by frozen waves, leaves it unsettled whether any mode is imaginary. The lowest came out at 4i cm⁻¹ at the zone-boundary point q = (1, 0, 0)."]}, "run_times": {"this_property": ["r²SCAN DFPT Γ-point phonons with their ground state (8 atoms, 600 k-points): 16 min on 16 vCPUs (AMD EPYC)."]}}